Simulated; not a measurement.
{"formula": "PbSe2", "space_group": "Pa-3", "property": "point defect", "of": {"defect": "P on Se's site"}, "method": {"name": "DD-RSH-CAM supercell at one k-point, with the atoms held where r²SCAN+rVV10 left them after a search in PBEsol, and corrected for its size", "program": "VASP 6.6.1, with our DFT code for the band gap and the permittivities, and pydefect 0.10.1 for the correction", "known_error": "Four deep acceptors' levels were 0.4 to 1.2 eV deeper than measured."}, "notes": ["Charges from +1 to −3 were calculated, in a supercell of 48 atoms whose images lie 12.4 Å apart. There, at one mean-value k-point, away from Γ, VASP relaxed 15 defect structures with PBEsol, and then, with r²SCAN+rVV10, the best at each charge that the defect held. A relaxation stops, often at its first step in the second functional, once it is predicted to gain under 4 meV more in the first or 8 meV in the second, and that gain is counted. One that runs out of steps may have up to 50 meV left. The size correction (after Kumagai and Oba) uses a static permittivity of 24.", "Only the nearest neighbours are listed, so longer bonds may be left out.", "The remaining notes are on the crystal's structure and ground state.", "The ground state's two gaps alone don't show whether spin–orbit coupling has inverted the bands.", "Without spin–orbit coupling, the gap in r²SCAN+rVV10 of a compound of Pb, Bi or Po can be far wider than the real one, as it is in PbTe and Bi₂Te₃.", "With spin–orbit coupling a gap in r²SCAN+rVV10 is usually too narrow, unless the bands are inverted, so it needn't be nearer the real one than the gap without."], "caution": "Some of these results are doubtful; see the notes after them.", "structure": {"cell": {"a": 7.179}, "sites": [["Pb", "4a", 0, 0, 0], ["Se", "8c", 0.4048, 0.4048, 0.4048]], "relaxed_in": "r²SCAN+rVV10", "starting_structure": "a calculated one from the Open Quantum Materials Database"}, "values": {"host_band_gap_eV": 0.9}, "ground_state": {"method": "r²SCAN+rVV10", "program": "our DFT code", "energy_above_hull_meV_per_atom": 67, "magnetic_order": "none"}, "repeats": [{"of": "the study of a defect in DD-RSH-CAM", "report": ["Where the record gives no value, any figure that this repeat has for it isn't a value either.", "Our DFT code repeated one DD-RSH-CAM run for each charge that counts, on the structure that was picked from VASP's runs, with its own PAW files. Counting from the valence-band top, it has (0/−1) not settled (not settled); (−1/−3) unsettled at 0.17 eV (unsettled at 0.22 eV). VASP's values are in brackets. The gap, the step from the supercell's k-point to the true valence-band top and the permittivity weren't repeated. Our DFT code's orbitals weren't examined, so VASP's runs decide which states count.", "The repeat doesn't remove any doubt that the notes give."], "run_times": {"this_calculation": ["Our DFT code, DD-RSH-CAM single point, 3 runs (48 atoms, 1 k-point): from 5.9 min to 9.3 min (both of those: charged cell) on 16 vCPUs (AMD EPYC), summing to 21 min.", "pydefect, finite-size charge corrections, 2 runs: 3 s each on 4 vCPUs (AMD EPYC).", "Our DFT code, r²SCAN+rVV10 single point with band energies (12 atoms, 54 k-points, bands at 26 k-points): 20 s on 4 vCPUs (AMD EPYC).", "Together these used 5.7 vCPU-hours."]}}], "notes_on_the_results": {"notes": ["VASP then ran DD-RSH-CAM on three of the defect's structures and on the perfect cell, with the atoms held. Those are the states that were stable in r²SCAN or might become so, and the hybrid hasn't tested any other charge. The valence-band top is the perfect cell's highest level, moved by r²SCAN's step from its k-point to the true top, and the gap of 0.9 eV is DD-RSH-CAM's by our DFT code. These values leave out spin–orbit coupling, which narrows the ground state's gap by 0.44 eV. DD-RSH-CAM's share of exact exchange falls from 100% at short range to 9% at long range, which is the inverse of the crystal's electronic permittivity, and is half way between at 0.4 Å.", "As the Fermi level rises through the gap, the defect's charge seems to go from 0 to −1, then −3. (0/−1) isn't settled: at a charge of 0, its hole might trap itself in so polar a crystal, and no distortion that would trap it was calculated. (−1/−3) isn't settled: at a charge of −2, not every starting structure settled in the search for a distortion that traps its hole. Whatever that state's energy, the charges −1 and −3 cross 0.22 eV above the valence-band top and 0.68 eV below the conduction-band bottom. The charge of −1 may not be stable at all, since the state at a charge of −2 may lie lower. It isn't known whether the defect can turn positive.", "Counting from the valence-band top, the study from r²SCAN+rVV10's energies, in HSE06's gap of 0.9 eV, has (0/−1) not settled; (−1/−2) not settled; (−2/−3) not settled. Not all of that study's levels are settled.", "At a charge of −1, it has 1 Se at 2.27 Å, where Se had 1 Se at 2.37 Å. At a charge of −3, it has 1 Se at 2.26 Å, where Se had 1 Se at 2.37 Å, and one Se atom has moved 0.8 Å towards the defect's site.", "In DD-RSH-CAM some of the charge is in a band at a charge of −2, so that state is left out.", "At a charge of −3 at least one starting structure didn't settle, or rearranged the whole cell, and is left out. Not every starting structure settled in the search for a distortion that traps a hole at a charge of −3, so a lower state at a charge of −2 may have been missed.", "These further numbers aren't settled. A state at a charge of −2 isn't counted, since some of the charge is in a band. If it is counted, then by DD-RSH-CAM's own states, at −1, −2 and −3, (−2/−3) lies 0.01 eV inside the valence band. The energy of so spread a hole depends on the cell. At its one k-point, the perfect crystal's highest filled level lies 0.39 eV below the valence-band top, and the hole gains up to 0.15 eV by exchange with itself.", "The remaining notes are on the crystal's structure and ground state.", "Another structure of this formula, one from the Materials Project in space group I4/mcm, lies 37 meV per atom below the crystal."]}, "run_times": {"this_property": ["Our DFT code, r²SCAN DFPT permittivity and Born charges with their ground state (12 atoms, 54 k-points, 432-point k-mesh for the density and further k-points of its own for the field's response): 80 s on 16 vCPUs (AMD EPYC).", "Our DFT code, RPA@r²SCAN dielectric matrix at one q-point with its ground state (12 atoms, 4 k-points, 1,543 empty bands, 150 eV screening cutoff): 45 s on 16 vCPUs (AMD EPYC).", "Our DFT code, DD-RSH-CAM single point (12 atoms, 54 k-points): 61 s on 16 vCPUs (AMD EPYC).", "Our DFT code, DD-RSH-CAM's screened stand-in single point with band energies (12 atoms, 54 k-points, bands at 2 k-points): 68 s on 16 vCPUs (AMD EPYC).", "Our DFT code, r²SCAN single point, 2 runs (12 atoms): 8 s (32 k-points) and 10 s (108 k-points) on 4 vCPUs (AMD EPYC).", "Our DFT code, r²SCAN single point with band energies, 3 runs (12 atoms, 54 k-points): from 10 s (bands at 7 k-points) to 17 s (bands at 36 k-points) on 4 vCPUs (AMD EPYC), summing to 40 s.", "Our DFT code, HSE06 single point with band energies (12 atoms, 54 k-points, bands at 2 k-points): 82 s on 16 vCPUs (AMD EPYC).", "Our DFT code, r²SCAN single point with band energies (12 atoms, 54 k-points, bands at 4 k-points): 8 s on 4 vCPUs (AMD EPYC).", "Our DFT code, r²SCAN DFPT Γ-point phonons, permittivity and Born charges with their ground state (12 atoms, 54 k-points, 6×6×6 k-mesh for the density and further k-points of its own for the field's response): 64 s on 16 vCPUs (AMD EPYC).", "pydefect, finite-size charge corrections, 22 runs: 2 to 4 s each on 4 vCPUs, summing to 55 s.", "Its runs, timed or not, include those on the perfect crystal, and the semilocal search for the defect's structures."]}}